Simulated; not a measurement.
{"film": "amorphous Zr₂Al₂O₇", "guest": "Bi", "charge": "+3", "method": "Plane-wave PAW DFT in our DFT code, at Γ, in fixed periodic cells with one added atom of the guest. Many starts were proposed by a learned potential, and r²SCAN found every structure here, with a cutoff of 330 eV, coarse grids and a held total spin. Energies are single points at those structures, with a free spin and the program's search for lower electronic states, in r²SCAN, r²SCAN+rVV10 and PBEsol at 570 eV, and in HSE06 and DD-PBE0 at 510 eV. (The cutoffs are smooth, and the program's warnings quote their upper ends, 10% higher.) Another method may prefer another site, spin or path than r²SCAN's. DD-PBE0 is PBE0 with 1/ε∞ of exact exchange, here 0.26. A full shell with a wide gap was tested for a magnetic state only in r²SCAN. There is no spin–orbit coupling, and no thermal or zero-point term. A cell's highest filled and lowest empty Kohn–Sham levels are given where they lie at the guest, shifted for its images, which can put them outside the gap.", "cells": "The film is modelled by 6 periodic cells, with no surface, which were chosen from 8 for a low energy and a wide gap. First the learned potential PET-MAD-S 1.6 quenched them from the melt at a median rate of about 60 K/ps, with springs to keep hot anions from pairing. r²SCAN, in an earlier build of our DFT code, then aged each by keeping whichever of over 100 local disturbances lowered it, and r²SCAN+rVV10 relaxed it to zero stress. This record uses 2 of them.", "check_against_measurements": "This film and charge haven't been checked. In the method's main check, which it missed, singly charged ions' barriers in SiO₂ and As₂Se₃ were about a quarter too low. Six looser comparisons were from 56% too low to 31% too high, and four disputed or doubtful measurements were missed by factors of 2 to 9.", "known_errors": "Cells' barriers scatter by a median 21% of their mean. A missed chain leaves a barrier too high, and a missed site too low. Searched twice as hard from another seed, 11 barriers under 2.8 eV moved by a mean of 7% (37% at worst). Higher ones are usually too high: 11 moved by a mean of 12% (39% at worst), mostly downwards. The RPA, at r²SCAN's structures, differed from 113 full shells' barriers by a mean of 4%, and VASP's r²SCAN from 14 barriers by 1%. In cells four times as large, 9 barriers at charge +1 moved by a mean of 1.4%, and 3 other saddles weren't found again. Real films have rarer and deeper traps, and other defects, than a few small cells do.", "film_alone": {"atoms_in_a_cell": {"Al": 20, "O": 70, "Zr": 20}, "density_g_per_cm3": 4.74, "r²SCAN_permittivity_at_Γ_as_a_median_of_three_cells": {"static": 15.85, "optical": 3.91}, "gap_at_Γ_eV": {"r²SCAN": 4.27, "r²SCAN+rVV10": 4.26, "PBEsol": 3.74, "HSE06": 5.4, "DD-PBE0": 6.26}}, "definitions": "A cell's barrier is the highest top on the lowest chain of hops found that takes the guest from its lowest site to a site at least 10 Å away, and counts from the lowest site. The search, in r²SCAN, pulled the guest from the low sites in many directions, ran elastic bands between some of them, converged the saddles that mattered, and relaxed to both sides of each. The other methods were run only at the first site and r²SCAN's one or two highest tops, so they can miss their own highest. It's that atom's own barrier, with no field and no other defect. The charge is the whole cell's, and the barrier has no correction for its images. The film's strain energy is that of its atoms as they stand, with the guest taken away, over the untouched film. Its lasting change compares the last site with the first, each emptied and relaxed. Two of the film's atoms count as bonded up to 0.33 Å over their covalent radii's sum, unless both are Si, Ge, B or P and they share two or more N, O or C neighbours. A bond is listed as broken or made only if their distance also changes by over 0.5 Å, and a metal's contacts with metals, Si or Ge aren't listed.", "this_charge's_mean_energy_over_the_stablest_at_mid-gap_eV": {"r²SCAN": 0.0, "HSE06": 0.0}, "mean_barrier_eV": {"r²SCAN": 6.86, "r²SCAN+rVV10": 6.92, "PBEsol": 6.22, "HSE06": 6.53, "DD-PBE0": 6.57}, "methods_spread_percent_of_r²SCAN's": 10, "methods_agree_on_the_cells'_order": false, "rates": {"about": "log₁₀ of the rate a second of such a move, from each method's mean barrier, with an assumed prefactor of 10¹³ a second, no field, and the film and the charge unchanged. An error of 0.2 eV is 1.5 powers of ten at 400 °C.", "100 °C": {"r²SCAN": -79.7, "r²SCAN+rVV10": -80.5, "PBEsol": -71.0, "HSE06": -75.2, "DD-PBE0": -75.7, "r²SCAN's_slowest_and_fastest_cells": [-83.0, -76.4]}, "400 °C": {"r²SCAN": -38.4, "r²SCAN+rVV10": -38.8, "PBEsol": -33.6, "HSE06": -35.9, "DD-PBE0": -36.2, "r²SCAN's_slowest_and_fastest_cells": [-40.2, -36.6]}}, "by_cell": {"cell 1": {"search": "15 paths that a learned potential proposed, 766 pulls and 25 bands met 504 sites and 113 converged saddles, in 50,970 force calls, of which the last 3,772 gained little or nothing. It had gone on from a lower site that was found after it first ended.", "barrier_eV": {"r²SCAN+rVV10": 6.6, "PBEsol": 6.02, "HSE06": 6.6}, "r²SCAN": {"lowest_site": {"film's_bonds_changed": {"broken": {"Al–O": 13, "Zr–O": 20}, "made": {"Al–O": 15, "Zr–O": 22}}, "neighbours_Å": "O 2.20, O 2.25, O 2.35, O 2.53, O 2.58, O 2.62, O 2.63, O 2.72", "guest's_Bader_charge_e": 1.98, "cell's_moment_μB": 0, "highest_filled_level": {"over_the_film's_valence_edge_eV": -0.59, "share_on_the_guest": 0.14}, "film's_strain_energy_eV": 3.42, "atoms_within_3.6_Å_of_the_guest_xyz": "O 1.15 -0.04 -1.87; O -1.24 -1.34 -1.32; O 1.84 -0.76 1.25; O -2.36 0.19 0.88; O -0.83 2.44 0.07; O -0.73 -1.79 1.76; O 1.83 1.89 0.07; O -1.51 1.10 -1.98; Al 0.95 -1.69 2.44; O -0.95 0.74 2.94; Al -1.95 -0.68 2.46; Zr -0.49 -0.38 -3.15; Al 0.65 3.09 0.73; Zr 3.32 0.25 0.25; Zr -3.12 0.06 -1.21; Zr -1.99 2.12 1.82; Al -1.14 2.85 -1.71"}, "highest_top": {"distance_from_the_lowest_site_Å": 3.3, "film's_bonds_changed_since_then": {"broken": {"Al–O": 10, "Zr–O": 9}, "made": {"Al–O": 11, "Zr–O": 10}}, "neighbours_Å": "O 2.09, O 2.11, O 2.19, O 2.34, O 2.65, O 2.66, Zr 2.81", "guest's_Bader_charge_e": 1.87, "cell's_moment_μB": 0, "film's_strain_energy_eV": 7.3, "atoms_within_3.6_Å_of_the_guest_xyz": "O -1.51 -0.56 1.33; O -1.63 -0.04 -1.34; O 1.00 -0.70 1.81; O 0.04 1.88 1.39; O 2.27 1.23 -0.63; O -0.66 -2.55 -0.36; Al -2.14 -1.55 -0.50; Zr 2.13 1.20 1.37; Al -0.63 -1.19 2.84; Zr 1.42 1.20 -2.56; O -3.25 1.39 0.58"}, "hops": [{"top_eV": 1.95, "neighbours_at_the_top_Å": "O 2.25, O 2.25, O 2.29, O 2.31, O 2.52", "next_site_eV": 0.62, "neighbours_there_Å": "O 2.26, O 2.26, O 2.29, O 2.39, O 2.46, O 2.73", "guest_moves_Å": 0.3, "film's_largest_move_Å": 1.2, "lesser_sites_passed": 3}, {"top_eV": 6.12, "top_is": "the highest point of a pull or a band, as no saddle converged", "neighbours_at_the_top_Å": "O 2.01, O 2.36, O 2.42, O 2.51, O 2.58, O 2.61, O 2.65", "next_site_eV": 1.13, "neighbours_there_Å": "O 2.21, O 2.27, O 2.32, O 2.43, O 2.43, O 2.62", "guest_moves_Å": 0.5, "film's_largest_move_Å": 2.5}, {"top_eV": 5.66, "top_is": "the highest point of a pull or a band, as no saddle converged", "neighbours_at_the_top_Å": "O 2.12, O 2.25, O 2.25, O 2.38, O 2.41, Al 2.63", "next_site_eV": 3.47, "neighbours_there_Å": "O 2.15, O 2.17, O 2.24, O 2.33, O 2.34", "guest_moves_Å": 2.7, "film's_largest_move_Å": 2.3, "lesser_sites_passed": 2}, {"neighbours_at_the_top_Å": "O 2.09, O 2.11, O 2.19, O 2.34, O 2.65, O 2.66, Zr 2.81", "next_site_eV": 4.16, "neighbours_there_Å": "O 2.19, O 2.28, O 2.30, O 2.31, O 2.50, O 2.70", "guest_moves_Å": 3.7, "film's_largest_move_Å": 0.5}, {"top_eV": 6.25, "top_is": "the highest point of a pull or a band, as no saddle converged", "neighbours_at_the_top_Å": "O 2.11, O 2.21, O 2.28, O 2.37, O 2.46, O 2.58, O 2.64, Al 2.72", "next_site_eV": 4.34, "neighbours_there_Å": "O 2.23, O 2.28, O 2.30, O 2.36, O 2.42, O 2.52", "guest_moves_Å": 4.2, "film's_largest_move_Å": 1.5, "lesser_sites_passed": 1}, {"top_eV": 6.04, "neighbours_at_the_top_Å": "O 2.15, O 2.29, O 2.31, O 2.32, O 2.34", "next_site_eV": 2.33, "neighbours_there_Å": "O 2.25, O 2.30, O 2.32, O 2.34, O 2.42, O 2.64", "guest_moves_Å": 4.3, "film's_largest_move_Å": 1.1}], "film's_bonds_changed_at_the_end": {"broken": {"Al–O": 13, "Zr–O": 12}, "made": {"Al–O": 11, "Zr–O": 12}}, "lasting_change_in_the_film_eV": 1.67}}, "cell 2": {"search": "7 paths that a learned potential proposed, 643 pulls and 22 bands met 391 sites and 80 converged saddles, in 39,371 force calls, of which the last 9,590 gained little or nothing. It had gone on from a lower site that was found after it first ended.", "barrier_eV": {"r²SCAN+rVV10": 7.24, "PBEsol": 6.42, "HSE06": 6.47, "DD-PBE0": 6.51}, "r²SCAN": {"lowest_site": {"film's_bonds_changed": {"broken": {"Al–O": 18, "Zr–O": 29}, "made": {"Al–O": 21, "Zr–O": 28}}, "neighbours_Å": "O 2.12, O 2.17, O 2.19, O 2.46", "guest's_Bader_charge_e": 1.92, "cell's_moment_μB": 0, "film's_strain_energy_eV": 5.08, "atoms_within_3.6_Å_of_the_guest_xyz": "O -2.05 -0.24 0.49; O -0.01 -1.61 -1.45; O 0.01 -1.88 1.11; O -0.18 0.56 2.39; O 2.19 -0.72 2.10; Zr -1.62 -0.85 2.53; Al -0.10 -3.23 -0.42; Al 0.91 -1.37 -2.90; Al 1.84 -2.38 1.47; O -2.44 2.16 -0.93; Al -3.32 0.45 -0.54; O -0.63 1.10 -3.16; O 1.80 0.17 -2.92; O 3.16 1.45 0.26; O 1.76 -3.12 -0.19; O -0.21 3.41 -1.14"}, "highest_top": {"distance_from_the_lowest_site_Å": 6.3, "film's_bonds_changed_since_then": {"broken": {"Al–O": 8, "Zr–O": 16}, "made": {"Al–O": 10, "Zr–O": 14}}, "neighbours_Å": "O 2.08, O 2.13, O 2.27, O 2.34, O 2.38, Al 2.71", "guest's_Bader_charge_e": 1.82, "cell's_moment_μB": 0, "highest_filled_level": {"over_the_film's_valence_edge_eV": -0.46, "share_on_the_guest": 0.12}, "lowest_empty_level": {"over_the_film's_valence_edge_eV": 2.84, "share_on_the_guest": 0.36}, "film's_strain_energy_eV": 6.87, "atoms_within_3.6_Å_of_the_guest_xyz": "O -0.29 -0.76 1.91; O 0.85 -1.92 -0.41; O -1.83 -1.13 -0.74; O 1.15 2.04 -0.01; O -0.28 0.79 -2.22; Al 1.54 1.35 -1.77; Zr -1.10 -2.59 0.81; Al -2.14 0.01 -2.31; Al -3.17 -0.27 0.17; O 2.83 -0.48 1.47; Al -0.06 3.28 0.05; O 3.07 0.98 -0.90; O -0.01 1.49 3.04; O 1.98 -0.20 -2.76; Zr 1.59 0.29 3.01; O -3.10 1.02 -1.05; O -3.00 0.86 1.51; O -2.59 -1.57 1.76; Zr -1.78 0.28 3.07"}, "hops": [{"top_eV": 3.48, "top_is": "the highest point of a pull or a band, as no saddle converged", "neighbours_at_the_top_Å": "O 2.19, O 2.20, O 2.33, O 2.41, O 2.47", "next_site_eV": 1.69, "neighbours_there_Å": "O 2.20, O 2.20, O 2.27, O 2.49, O 2.50, O 2.60", "guest_moves_Å": 3.0, "film's_largest_move_Å": 3.3, "lesser_sites_passed": 7}, {"top_eV": 3.77, "top_is": "the highest point of a pull or a band, as no saddle converged", "neighbours_at_the_top_Å": "O 2.11, O 2.25, O 2.25, O 2.29", "next_site_eV": 2.71, "neighbours_there_Å": "O 2.17, O 2.21, O 2.27, O 2.46, O 2.53", "guest_moves_Å": 1.7, "film's_largest_move_Å": 1.6}, {"top_eV": 5.37, "neighbours_at_the_top_Å": "O 2.14, O 2.18, O 2.21, O 2.28, O 2.51, O 2.57, Zr 2.90", "next_site_eV": 2.73, "neighbours_there_Å": "O 2.14, O 2.17, O 2.20, O 2.31, O 2.49", "guest_moves_Å": 0.4, "film's_largest_move_Å": 1.6, "lesser_sites_passed": 2}, {"neighbours_at_the_top_Å": "O 2.08, O 2.13, O 2.27, O 2.34, O 2.38, Al 2.71", "next_site_eV": 4.61, "neighbours_there_Å": "O 2.07, O 2.08, O 2.08, Zr 3.36", "guest_moves_Å": 6.0, "film's_largest_move_Å": 2.7, "lesser_sites_passed": 2}, {"top_eV": 6.64, "top_is": "the highest point of a pull or a band, as no saddle converged", "neighbours_at_the_top_Å": "O 2.30, O 2.38, O 2.38, O 2.38, O 2.39, O 2.42", "next_site_eV": 1.77, "neighbours_there_Å": "O 2.17, O 2.22, O 2.24, O 2.36, O 2.45", "guest_moves_Å": 2.9, "film's_largest_move_Å": 2.6, "lesser_sites_passed": 2}, {"top_eV": 2.95, "neighbours_at_the_top_Å": "O 2.18, O 2.26, O 2.27, O 2.29, O 2.46", "next_site_eV": 1.93, "neighbours_there_Å": "O 2.22, O 2.24, O 2.32, O 2.35, O 2.49", "guest_moves_Å": 3.6, "film's_largest_move_Å": 0.9, "lesser_sites_passed": 1}], "film's_bonds_changed_at_the_end": {"broken": {"Al–O": 7, "Zr–O": 15}, "made": {"Al–O": 9, "Zr–O": 14}}, "lasting_change_in_the_film_eV": 0.46}}}, "doubts": ["Some of these results are doubtful; see the notes after them."], "notes_on_the_results": {"doubts": ["In cell 1 the guest leaves the film damaged, so a lower way probably exists, which may be a collective one."]}, "run_times": ["further relaxations at one charge, in r²SCAN at the searches' cutoff, in our DFT code, 2 runs (111 atoms): 64 to 76 s each on one H100.", "a stretch of the search for hops, in r²SCAN at the searches' cutoff, in our DFT code, 10 runs (111 atoms): 310 to 2,224 s each on one H100.", "searches for saddles and their ends with a learned potential, and not DFT, 8 runs (111 atoms): 367 to 884 s each on one shared H100.", "saddles from proposed paths, in r²SCAN at the searches' cutoff, in our DFT code, 4 runs (111 atoms): 54 to 284 s each on one H100.", "bands that could complete a lower chain, in r²SCAN at the searches' cutoff, in our DFT code, 2 runs (111 atoms): 44 to 62 s each on one H100.", "relaxations of the film with the guest taken out, in r²SCAN at the searches' cutoff, in our DFT code, 4 runs (110 atoms): 289 to 537 s each on 4 vCPUs (AMD EPYC 9755).", "single points in r²SCAN, with the search for lower states, in our DFT code, 10 runs (110 to 111 atoms): 74 to 615 s each on 8 vCPUs (AMD EPYC 9755).", "single points in r²SCAN, then r²SCAN+rVV10, then PBEsol, with the search for lower states, in our DFT code, 4 runs (111 atoms): 146 to 201 s each on 8 vCPUs (AMD EPYC 9755).", "single points in HSE06, then DD-PBE0, with the search for lower states, in our DFT code, 4 runs (111 atoms): 15 to 17 s each on one H100."]}